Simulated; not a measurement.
{"formula": "NH4AgMoS4", "space_group": "I-4", "property": "orbital make-up of the electronic states", "method": {"name": "r²SCAN+rVV10, with Löwdin's projections of the states", "program": "our DFT code", "known_error": "In our tests on 61 crystals, our DFT code and VASP agreed within 0.05 eV on a centre and 1 point on a share nine times in ten, but another choice of orbitals often changes a share by 10 to 60% of itself, and typically moves a centre by 0.1 eV, or by 0.3 for an early metal's d and 0.7 for a metal's p."}, "notes": ["Our DFT code projects the states on free atoms' orbitals, made orthogonal by Löwdin's method, and our own script averages over energy, so counts and shares are approximate.", "A shell's centre is the mean energy of the middle 80% of its filled states, over all its element's atoms, and its marks are the means around their 10% and 90% points. Its count includes its share of the bonds, so a formally empty shell has one too.", "What a shell has below the lowest energy that is counted, as in the 2s bands of N, O and F, is left out, so its count can be short.", "Energies are from the valence-band top, and states are counted down to −12 eV. A shell may have gaps between its marks, so its centre is a mean and needn't be a level. Weight in a distant band can pull a mark far out, and the centre too.", "The shares of the highest filled and the lowest empty state are means over any states that are degenerate with them. Those within 0.3 eV can differ, since a flatter band nearby can outweigh that state.", "The rest of the states lies in shells that aren't named, such as most elements' outer s, or in no orbital, as between the atoms. Most metals' empty p shells aren't projected on, so their neighbours' counts and shares take in part of that weight.", "The remaining notes are on the crystal's structure and ground state.", "r²SCAN+rVV10 puts Cu's and Ag's filled d levels too high, so such a compound's gap is typically 0.6 to 1.1 eV too narrow, and can close."], "values": {"filled_shells": {"Ag 4d": {"electrons_per_atom": 9.7, "centre_eV": -3.75, "lower_mark_eV": -4.8, "upper_mark_eV": -1.7}, "Mo 4d": {"electrons_per_atom": 4.5, "centre_eV": -3.3, "lower_mark_eV": -4.7, "upper_mark_eV": -2.1}, "N 2p": {"electrons_per_atom": 4.2, "centre_eV": -9.21, "lower_mark_eV": -9.3, "upper_mark_eV": -9.0}, "H 1s": {"electrons_per_atom": 0.4, "centre_eV": -9.21, "lower_mark_eV": -9.3, "upper_mark_eV": -8.4}, "S 3p": {"electrons_per_atom": 4.5, "centre_eV": -2.35, "lower_mark_eV": -4.4, "upper_mark_eV": -0.5}}, "shares_within_0.3_eV_of_the_valence_band_top_percent": {"S 3p": 83, "Ag 4d": 14, "Mo 4d": 1, "the rest": 2}, "shares_within_0.3_eV_of_the_conduction_band_bottom_percent": {"Mo 4d": 52, "S 3p": 36, "Ag 4d": 3, "H 1s": 2, "the rest": 6}, "shares_of_the_highest_filled_state_percent": {"S 3p": 85, "Ag 4d": 13, "Mo 4d": 1, "the rest": 1}, "shares_of_the_lowest_empty_state_percent": {"Mo 4d": 51, "S 3p": 35, "H 1s": 6, "Ag 4d": 1, "the rest": 7}}, "structure": {"cell": {"a": 7.889, "c": 5.778}, "sites": [["Ag", "2a", 0, 0, 0], ["Mo", "2b", 0, 0, 0.5], ["N", "2c", 0, 0.5, 0.25], ["H", "8g", 0.0444, 0.4022, 0.3506], ["S", "8g", 0.121, 0.7976, 0.7069]], "relaxed_in": "r²SCAN+rVV10", "starting_structure": "a calculated one from the Materials Project"}, "ground_state": {"method": "r²SCAN+rVV10", "program": "our DFT code", "energy_above_hull_meV_per_atom": 56, "magnetic_order": "none"}, "run_times": {"this_property": ["Our DFT code, r²SCAN+rVV10 single point with density of states (11 atoms, 6×6×6 k-mesh, 12×12×12 k-mesh for the density of states): 25 s on 16 vCPUs (AMD EPYC)."]}}